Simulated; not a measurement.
{"formula": "Ba2HfO2S2", "space_group": "I4/mmm", "property": "electronic permittivity and Born charges", "method": {"name": "HSE06 perturbation theory, with the ions held, on the structure from r²SCAN", "program": "dft", "known_error": "In our tests of HSE06 on 19 crystals without moments, the electronic permittivity was typically 2% from the measured one, and at worst 35% too low."}, "notes": ["The indices and the reflectance, at normal incidence, hold well below the gap and above the vibrations, and the polarisability is by Clausius and Mossotti's relation. A single permittivity is a mean over directions, and the single index and the reflectance follow from the mean electronic permittivity. The principal indices are listed lowest first, and the birefringence is their spread.", "Tensors have x along a and y in the plane of a and b, and a Born tensor is that of the atom at its site's listed position, with a row for each direction of the field.", "The structure's stability wasn't tested in HSE06.", "The values leave out spin–orbit coupling.", "The remaining notes are on the crystal's structure and ground state.", "The gap in r²SCAN is typically 20 to 30% too narrow, by our tests.", "With spin–orbit coupling a gap in r²SCAN is usually too narrow, so it needn't be nearer the real one than the gap without."], "caution": "Some of these results are doubtful; see the notes after them.", "values": {"electronic_permittivity": 4.75, "refractive_index": 2.18, "principal_refractive_indices": [2.169, 2.169, 2.204], "birefringence": 0.036, "reflectance_below_the_gap": 0.138, "electronic_polarisability_Å3_per_formula_unit": 19.5, "electronic_permittivity_tensor": [[4.7, 0, 0], [0, 4.7, 0], [0, 0, 4.86]], "born_charges_e": [{"site": "Ba", "mean": 2.6, "tensor": [[2.7, 0, 0], [0, 2.7, 0], [0, 0, 2.41]]}, {"site": "Hf", "mean": 5.55, "tensor": [[5.69, 0, 0], [0, 5.69, 0], [0, 0, 5.29]]}, {"site": "O", "mean": -2.93, "tensor": [[-1.89, 0, 0], [0, -4.88, 0], [0, 0, -2.01]]}, {"site": "S", "mean": -2.45, "tensor": [[-2.16, 0, 0], [0, -2.16, 0], [0, 0, -3.04]]}]}, "structure": {"cell": {"a": 4.314, "c": 15.804}, "sites": [["Ba", "4e", 0, 0, 0.3682], ["Hf", "2a", 0, 0, 0], ["O", "4c", 0, 0.5, 0], ["S", "4e", 0, 0, 0.1627]], "relaxed_in": "r²SCAN", "starting_structure": "a calculated one from the Alexandria database"}, "ground_state": {"method": "r²SCAN", "program": "dft", "energy_above_hull_meV_per_atom": 87, "magnetic_order": "none"}, "notes_on_the_results": {"notes": ["Those differ slightly, which adds to the error of any difference between the runs, and can by itself fail a check.", "The field's k-mesh was a little too coarse. So HSE06's response is corrected by two thirds of the change that r²SCAN shows from that mesh to a converged one, since HSE06's electronic permittivity changed by about that share in our tests. Uncorrected, the mean electronic permittivity is 4.70."]}, "run_times": {"this_property": ["HSE06 single point (7 atoms, 32 k-points): 6 s on 16 vCPUs (Intel Xeon).", "HSE06 DFPT permittivity and Born charges with their ground state (7 atoms, 32 k-points): 8.4 min on 16 vCPUs (Intel Xeon).", "r²SCAN DFPT permittivity and Born charges with their ground state (7 atoms, 32 k-points): 56 s on 4 vCPUs (Intel Xeon).", "r²SCAN DFPT permittivity and Born charges with their ground state (7 atoms, 100 k-points, further k-points of its own for the field's response): 26 s on 4 vCPUs (Intel Xeon).", "Together these used 2.4 vCPU-hours."]}}